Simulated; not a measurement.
{"material": "amorphous Al₂Si₂O₇ on InP", "family": "amorphous insulators on silicon, germanium and other cubic channels", "design": {"channel": "InP", "host": "Si", "guest": "Al", "share": 0.5, "nitrogen": 0}, "what": "one periodic stack of amorphous Al₂Si₂O₇ and InP(001), with two interfaces", "formula": "Al30In48O117P40Si30", "method": "A stack is periodic, with two abrupt interfaces on InP(001), and has no native oxide, interlayer, hydrogen or fixed charge. Both of the channel's faces end in In. The insulator has just enough extra anions to take the electrons of the faces' cut bonds. The insulator was melted and quenched between the faces by the learned potential PET-MAD, with every mass set to 25 u, under restraints that keep the channel whole, its back bonds free of anions, the anions apart and the film unpolarised. Then r²SCAN relaxed it for up to about eight steps at one k-point, with the channel's inner planes held, and lined up the two sides by the potentials at their atoms. The insulator's edges are medians over 6 cells of the glass alone, which PET-MAD quenched and r²SCAN relaxed. They are from PBE0 with 1/ε∞ of exact exchange, in one snapshot of PET-MAD's zero-point and 300 K vibrations. The channel's edges are HSE06's at r²SCAN's lattice, with the valence edge raised as spin–orbit coupling raises r²SCAN's. The code is our DFT code, but for the channel's lattice and spin–orbit shift and the glass's ε∞, which are VASP's.", "check_against_measurements": {"summary": "This method failed its check, against internal photoemission from one group on 12 channels and photoemission from seven groups on silicon. Between channels, a change in the insulator's conduction edge over the channel's valence edge was 0.68 eV off (root mean square), where 0.5 was allowed and predicting no change gives 0.70. A change of insulator was 0.69 eV off for electrons, against 0.64, and 0.87 for holes, against 0.92. Without silica, both were about twice as far off as predicting no change. Against internal photoemission, the conduction edges of insulators other than silica lay 0.5 eV too low on silicon, on average, and 0.5 eV too high on germanium. Barriers for holes were 0.7 eV too high on average, and Al₂O₃'s and HfO₂'s on silicon 0.9 to 2.3 eV too high. Nine of the alloy channels weren't compared, SiGe among them. The channel's gap, which the barrier for electrons subtracts, is unchecked, as are the density, the permittivity and the bonds.", "properties": {}}, "caveats": ["The potential feels no long-range field, and it sets where the ions near the interface end up, and so the interface's dipole. Melting eight pairs again in r²SCAN moved their mean barriers by up to 0.7 eV, and the standard errors leave that out.", "A stack has a gap if r²SCAN gives it over 0.3 eV at its one k-point. The others are averaged in, and the mean is unsound if they are the majority.", "By our own rule, a cell is partly crystallised if its cations' strongest Bragg peak is over half a perfect crystal's. Glassy ones have 0.15 to 0.4 of it, and some lie between.", "The hybrid's gaps of these glasses can miss those of real films by about 2 eV either way. Silica's is 9.9 eV against a measured 8.9 (Afanas'ev and Stesmans, 2000)."], "against_photoemission": "This very pair wasn't compared. In the check's Al₂O₃ on InP, the insulator's conduction edge over the channel's valence edge is within 0.1 eV of one group's measured value, and the barrier for holes is 1.08 eV above what follows from that group's gap of the insulator. This design may miss by another amount.", "this_stack": {"electron_barrier_ev": 5.003, "hole_barrier_ev": 2.224, "r2scan_gap_at_one_k_point_ev": 1.028}, "mean_of_all_stacks": {"electron_barrier_ev": 4.414, "hole_barrier_ev": 2.811, "percent_with_a_gap": 100.0}, "partly_crystallised": false, "strongest_bragg_peak_of_the_cations": 0.387, "mean_atom_of_the_channel_faces": {"bonds_to_insulator_anions": 2.625, "bonds_to_insulator_cations": 0.375, "bonds_along_the_face": 0.0, "share_with_under_four_bonds": 0.0}, "largest_force_left_ev_angstrom": 0.084, "quench_ps": 13.8, "structure_from_learned_potential": {"lattice_angstrom": [[11.81, 0.0, 0.0], [0.0, 11.81, 0.0], [0.0, 0.0, 34.066]], "sites_fractional": [["In", 0.9892, 0.9897, 0.4393], ["In", 0.2907, 0.3071, 0.4486], ["In", 0.0148, 0.4999, 0.4312], ["In", 0.2104, 0.7379, 0.4389], ["In", 0.5207, 0.0234, 0.4259], ["In", 0.7384, 0.2582, 0.4271], ["In", 0.5139, 0.5398, 0.431], ["In", 0.7584, 0.7572, 0.4224], ["P", 0.1427, 0.374, 0.3901], ["P", 0.3721, 0.1429, 0.3936], ["P", 0.1217, 0.8808, 0.3925], ["P", 0.3621, 0.6376, 0.3914], ["P", 0.623, 0.3928, 0.3873], ["P", 0.8854, 0.1322, 0.3928], ["P", 0.6273, 0.8827, 0.3852], ["P", 0.882, 0.6189, 0.3861], ["In", 0.0104, 0.2565, 0.3476], ["In", 0.2556, 0.0066, 0.3491], ["In", 0.0044, 0.7534, 0.3463], ["In", 0.2536, 0.5029, 0.3462], ["In", 0.4995, 0.2521, 0.3465], ["In", 0.7601, 0.0114, 0.3459], ["In", 0.4952, 0.7502, 0.3463], ["In", 0.7544, 0.5027, 0.3437], ["P", 0.125, 0.125, 0.3033], ["P", 0.375, 0.375, 0.3033], ["P", 0.125, 0.625, 0.3033], ["P", 0.375, 0.875, 0.3033], ["P", 0.625, 0.125, 0.3033], ["P", 0.875, 0.375, 0.3033], ["P", 0.625, 0.625, 0.3033], ["P", 0.875, 0.875, 0.3033], ["In", 0.0, 0.0, 0.26], ["In", 0.25, 0.25, 0.26], ["In", 0.0, 0.5, 0.26], ["In", 0.25, 0.75, 0.26], ["In", 0.5, 0.0, 0.26], ["In", 0.75, 0.25, 0.26], ["In", 0.5, 0.5, 0.26], ["In", 0.75, 0.75, 0.26], ["P", 0.125, 0.375, 0.2167], ["P", 0.375, 0.125, 0.2167], ["P", 0.125, 0.875, 0.2167], ["P", 0.375, 0.625, 0.2167], ["P", 0.625, 0.375, 0.2167], ["P", 0.875, 0.125, 0.2167], ["P", 0.625, 0.875, 0.2167], ["P", 0.875, 0.625, 0.2167], ["In", 0.0, 0.25, 0.1733], ["In", 0.25, 0.0, 0.1733], ["In", 0.0, 0.75, 0.1733], ["In", 0.25, 0.5, 0.1733], ["In", 0.5, 0.25, 0.1733], ["In", 0.75, 0.0, 0.1733], ["In", 0.5, 0.75, 0.1733], ["In", 0.75, 0.5, 0.1733], ["P", 0.125, 0.125, 0.13], ["P", 0.375, 0.375, 0.13], ["P", 0.125, 0.625, 0.13], ["P", 0.375, 0.875, 0.13], ["P", 0.625, 0.125, 0.13], ["P", 0.875, 0.375, 0.13], ["P", 0.625, 0.625, 0.13], ["P", 0.875, 0.875, 0.13], ["In", 0.9971, 0.0066, 0.0886], ["In", 0.2515, 0.2495, 0.0857], ["In", 0.006, 0.4941, 0.0882], ["In", 0.2574, 0.7451, 0.09], ["In", 0.4987, 0.0032, 0.0869], ["In", 0.7476, 0.2502, 0.0862], ["In", 0.5104, 0.49, 0.0848], ["In", 0.7608, 0.7378, 0.0908], ["P", 0.1337, 0.3843, 0.0415], ["P", 0.3781, 0.129, 0.0408], ["P", 0.135, 0.8809, 0.0529], ["P", 0.3867, 0.6298, 0.0464], ["P", 0.6392, 0.3727, 0.0384], ["P", 0.8717, 0.124, 0.043], ["P", 0.6382, 0.8688, 0.0522], ["P", 0.8845, 0.6198, 0.0451], ["In", 0.992, 0.2648, 0.0048], ["In", 0.2632, 0.9809, 0.0057], ["In", 0.0264, 0.7452, 0.0126], ["In", 0.2647, 0.5165, 0.0017], ["In", 0.5005, 0.2523, 0.9943], ["In", 0.7846, 0.9552, 0.0079], ["In", 0.5284, 0.7453, 0.0074], ["In", 0.7671, 0.5085, 0.9963], ["Al", 0.639, 0.7085, 0.7218], ["O", 0.3994, 0.8718, 0.9811], ["O", 0.8985, 0.1832, 0.8643], ["O", 0.4367, 0.405, 0.4602], ["Al", 0.9319, 0.8669, 0.9312], ["O", 0.9022, 0.1311, 0.7816], ["O", 0.1744, 0.4111, 0.4755], ["O", 0.9646, 0.753, 0.5282], ["O", 0.9539, 0.6321, 0.8694], ["O", 0.9127, 0.8509, 0.9818], ["O", 0.312, 0.8197, 0.9114], ["O", 0.0786, 0.0788, 0.4784], ["Si", 0.1316, 0.5327, 0.5775], ["O", 0.296, 0.8618, 0.6354], ["O", 0.7465, 0.9191, 0.6602], ["O", 0.6336, 0.688, 0.533], ["O", 0.3087, 0.7371, 0.4863], ["Si", 0.3776, 0.0779, 0.5085], ["Al", 0.5371, 0.3869, 0.4991], ["O", 0.4723, 0.3736, 0.5424], ["O", 0.6404, 0.9172, 0.5465], ["Al", 0.1813, 0.7695, 0.9358], ["Al", 0.6075, 0.1529, 0.6439], ["Al", 0.3515, 0.5528, 0.6258], ["O", 0.5118, 0.1248, 0.8598], ["O", 0.5069, 0.5209, 0.9112], ["O", 0.641, 0.3027, 0.6462], ["Si", 0.256, 0.9775, 0.6546], ["Al", 0.4022, 0.8022, 0.6072], ["O", 0.1143, 0.6706, 0.579], ["Al", 0.2855, 0.3611, 0.8392], ["O", 0.2886, 0.2202, 0.8589], ["Si", 0.5386, 0.4792, 0.7367], ["Al", 0.5492, 0.7841, 0.8223], ["Si", 0.2999, 0.8359, 0.5195], ["O", 0.4458, 0.2839, 0.9243], ["Al", 0.2868, 0.8596, 0.8566], ["O", 0.5846, 0.1165, 0.9712], ["O", 0.7239, 0.7423, 0.6059], ["Si", 0.7235, 0.4456, 0.7983], ["O", 0.3927, 0.0899, 0.5553], ["O", 0.2111, 0.4514, 0.8683], ["Si", 0.9461, 0.0034, 0.5858], ["O", 0.2286, 0.3473, 0.792], ["Al", 0.8483, 0.0737, 0.8917], ["Si", 0.6216, 0.0212, 0.941], ["Si", 0.6342, 0.138, 0.4918], ["Si", 0.5718, 0.4254, 0.6439], ["O", 0.02, 0.3276, 0.7571], ["O", 0.0395, 0.3328, 0.8328], ["O", 0.2002, 0.3875, 0.7166], ["O", 0.2571, 0.5554, 0.6617], ["O", 0.3801, 0.82, 0.5562], ["Al", 0.4402, 0.2404, 0.875], ["O", 0.5757, 0.8389, 0.704], ["O", 0.9837, 0.0789, 0.6232], ["O", 0.1639, 0.9474, 0.9551], ["O", 0.544, 0.8489, 0.6138], ["Si", 0.4174, 0.0985, 0.7108], ["O", 0.1687, 0.6939, 0.9804], ["Al", 0.7436, 0.6175, 0.6325], ["O", 0.813, 0.6509, 0.4839], ["Si", 0.0886, 0.0598, 0.9419], ["O", 0.8263, 0.8104, 0.9016], ["O", 0.0862, 0.5199, 0.7957], ["Al", 0.0642, 0.6396, 0.7688], ["Si", 0.9258, 0.4515, 0.9306], ["O", 0.6292, 0.5013, 0.4885], ["O", 0.7099, 0.1149, 0.5291], ["O", 0.0635, 0.4579, 0.9299], ["O", 0.3272, 0.0093, 0.6935], ["O", 0.4328, 0.6625, 0.6147], ["O", 0.9542, 0.0203, 0.9276], ["O", 0.4933, 0.0279, 0.7432], ["O", 0.9678, 0.0691, 0.5446], ["O", 0.7136, 0.0645, 0.9095], ["O", 0.2841, 0.2683, 0.5846], ["O", 0.6784, 0.6801, 0.6737], ["O", 0.1335, 0.6379, 0.7268], ["Si", 0.9548, 0.463, 0.6415], ["Si", 0.428, 0.8512, 0.935], ["O", 0.428, 0.8674, 0.8414], ["O", 0.8113, 0.9934, 0.586], ["Al", 0.6261, 0.7896, 0.571], ["O", 0.2791, 0.0029, 0.867], ["O", 0.0271, 0.4544, 0.684], ["O", 0.8914, 0.3799, 0.9713], ["O", 0.6253, 0.6089, 0.9747], ["O", 0.7705, 0.743, 0.8274], ["Si", 0.0906, 0.3859, 0.7935], ["O", 0.2693, 0.5009, 0.5823], ["O", 0.4979, 0.1392, 0.6756], ["Si", 0.6734, 0.631, 0.4939], ["O", 0.8276, 0.2996, 0.7176], ["O", 0.5509, 0.6121, 0.7445], ["Si", 0.0661, 0.3881, 0.5039], ["Al", 0.7841, 0.282, 0.6699], ["O", 0.3174, 0.1827, 0.4883], ["Al", 0.1629, 0.5273, 0.6961], ["O", 0.8084, 0.5516, 0.7928], ["Si", 0.7825, 0.013, 0.6905], ["O", 0.0786, 0.4858, 0.5371], ["O", 0.6189, 0.6822, 0.4522], ["O", 0.6849, 0.6347, 0.8977], ["O", 0.6299, 0.8927, 0.8542], ["Al", 0.4165, 0.4226, 0.9371], ["O", 0.9524, 0.4095, 0.4773], ["O", 0.8717, 0.9788, 0.8512], ["O", 0.1251, 0.9787, 0.6699], ["O", 0.502, 0.9601, 0.9172], ["O", 0.6447, 0.4184, 0.761], ["Si", 0.1985, 0.1102, 0.8633], ["O", 0.0129, 0.8814, 0.5872], ["O", 0.1009, 0.0896, 0.832], ["O", 0.1736, 0.7817, 0.8405], ["Al", 0.7747, 0.8647, 0.8549], ["Si", 0.9331, 0.7249, 0.484], ["O", 0.5069, 0.7383, 0.9359], ["O", 0.7421, 0.1349, 0.6694], ["O", 0.6549, 0.5059, 0.6209], ["O", 0.7121, 0.9964, 0.7319], ["Si", 0.2808, 0.1349, 0.5798], ["O", 0.3295, 0.9546, 0.4954], ["O", 0.086, 0.1364, 0.9806], ["O", 0.5496, 0.4519, 0.6901], ["O", 0.3547, 0.2006, 0.7336], ["O", 0.4224, 0.4284, 0.754], ["Al", 0.371, 0.3804, 0.577], ["O", 0.9579, 0.7206, 0.787], ["Al", 0.5112, 0.9815, 0.8609], ["O", 0.4435, 0.4234, 0.6229], ["O", 0.5104, 0.0719, 0.4896], ["Al", 0.9019, 0.3254, 0.8497], ["O", 0.0408, 0.6636, 0.4609], ["O", 0.8932, 0.8389, 0.4582], ["O", 0.1796, 0.093, 0.5507], ["O", 0.0548, 0.8098, 0.9114], ["O", 0.5107, 0.6487, 0.8382], ["O", 0.8716, 0.3999, 0.892], ["O", 0.278, 0.4832, 0.9399], ["Si", 0.8242, 0.6885, 0.7872], ["Si", 0.691, 0.0276, 0.5669], ["Al", 0.3145, 0.3357, 0.7439], ["O", 0.8815, 0.3488, 0.64], ["Si", 0.0743, 0.1268, 0.5228], ["O", 0.2706, 0.0782, 0.6221], ["O", 0.5811, 0.8504, 0.7782], ["O", 0.8635, 0.5733, 0.9409], ["Si", 0.5871, 0.6255, 0.9284], ["Al", 0.0659, 0.3226, 0.7061], ["O", 0.6739, 0.9132, 0.9633], ["Si", 0.0672, 0.7863, 0.5586], ["Al", 0.5273, 0.5103, 0.8529], ["O", 0.0598, 0.1924, 0.6857], ["Si", 0.5901, 0.9316, 0.7396], ["O", 0.9179, 0.0256, 0.6963], ["O", 0.4307, 0.3835, 0.8515], ["Si", 0.0234, 0.0696, 0.669], ["O", 0.4223, 0.4135, 0.9885], ["O", 0.6291, 0.2738, 0.4836], ["O", 0.8817, 0.5753, 0.6396], ["O", 0.6532, 0.4503, 0.8386], ["Si", 0.176, 0.5069, 0.9083], ["O", 0.0628, 0.2636, 0.523], ["O", 0.1662, 0.8436, 0.5324], ["O", 0.8173, 0.3397, 0.8051], ["O", 0.7627, 0.7282, 0.7486], ["Al", 0.8774, 0.2606, 0.762], ["Al", 0.0735, 0.7131, 0.8689], ["O", 0.6796, 0.0958, 0.4483], ["Al", 0.6483, 0.8151, 0.65], ["O", 0.1398, 0.132, 0.9064], ["Al", 0.8305, 0.6562, 0.8948], ["Al", 0.955, 0.0884, 0.8245], ["O", 0.0609, 0.4699, 0.6113], ["O", 0.6168, 0.0956, 0.5983], ["O", 0.172, 0.6427, 0.903]]}, "structure_after_r2scan": {"lattice_angstrom": [[11.81, 0.0, 0.0], [0.0, 11.81, 0.0], [0.0, 0.0, 34.066]], "sites_fractional": [["In", 0.9747, 0.9766, 0.4368], ["In", 0.272, 0.2962, 0.4479], ["In", 0.0079, 0.4851, 0.4314], ["In", 0.2024, 0.7311, 0.439], ["In", 0.5225, 0.0292, 0.4261], ["In", 0.762, 0.2744, 0.4418], ["In", 0.5071, 0.5231, 0.4291], ["In", 0.7476, 0.747, 0.42], ["P", 0.1407, 0.3719, 0.3879], ["P", 0.3691, 0.1409, 0.3934], ["P", 0.1176, 0.8751, 0.3922], ["P", 0.3587, 0.6344, 0.392], ["P", 0.632, 0.3803, 0.3916], ["P", 0.877, 0.1326, 0.3949], ["P", 0.6228, 0.8831, 0.3853], ["P", 0.8775, 0.6114, 0.3854], ["In", 0.0042, 0.2498, 0.3484], ["In", 0.2538, 0.0037, 0.3496], ["In", 0.0003, 0.7484, 0.3466], ["In", 0.253, 0.5031, 0.3456], ["In", 0.5017, 0.2518, 0.3484], ["In", 0.7579, 0.0118, 0.3469], ["In", 0.4922, 0.748, 0.347], ["In", 0.7475, 0.4955, 0.3444], ["P", 0.125, 0.125, 0.3033], ["P", 0.375, 0.375, 0.3033], ["P", 0.125, 0.625, 0.3033], ["P", 0.375, 0.875, 0.3033], ["P", 0.625, 0.125, 0.3033], ["P", 0.875, 0.375, 0.3033], ["P", 0.625, 0.625, 0.3033], ["P", 0.875, 0.875, 0.3033], ["In", 0.0, 0.0, 0.26], ["In", 0.25, 0.25, 0.26], ["In", 0.0, 0.5, 0.26], ["In", 0.25, 0.75, 0.26], ["In", 0.5, 0.0, 0.26], ["In", 0.75, 0.25, 0.26], ["In", 0.5, 0.5, 0.26], ["In", 0.75, 0.75, 0.26], ["P", 0.125, 0.375, 0.2167], ["P", 0.375, 0.125, 0.2167], ["P", 0.125, 0.875, 0.2167], ["P", 0.375, 0.625, 0.2167], ["P", 0.625, 0.375, 0.2167], ["P", 0.875, 0.125, 0.2167], ["P", 0.625, 0.875, 0.2167], ["P", 0.875, 0.625, 0.2167], ["In", 0.0, 0.25, 0.1733], ["In", 0.25, 0.0, 0.1733], ["In", 0.0, 0.75, 0.1733], ["In", 0.25, 0.5, 0.1733], ["In", 0.5, 0.25, 0.1733], ["In", 0.75, 0.0, 0.1733], ["In", 0.5, 0.75, 0.1733], ["In", 0.75, 0.5, 0.1733], ["P", 0.125, 0.125, 0.13], ["P", 0.375, 0.375, 0.13], ["P", 0.125, 0.625, 0.13], ["P", 0.375, 0.875, 0.13], ["P", 0.625, 0.125, 0.13], ["P", 0.875, 0.375, 0.13], ["P", 0.625, 0.625, 0.13], ["P", 0.875, 0.875, 0.13], ["In", 0.992, 0.0104, 0.0879], ["In", 0.2469, 0.2526, 0.085], ["In", 0.0021, 0.4966, 0.0874], ["In", 0.2557, 0.7466, 0.0886], ["In", 0.4923, 0.0083, 0.0869], ["In", 0.7427, 0.254, 0.085], ["In", 0.504, 0.4956, 0.0831], ["In", 0.7593, 0.7387, 0.0906], ["P", 0.126, 0.3846, 0.0396], ["P", 0.3667, 0.1264, 0.0391], ["P", 0.1246, 0.8788, 0.0521], ["P", 0.3835, 0.6361, 0.0423], ["P", 0.6265, 0.3707, 0.036], ["P", 0.8621, 0.1226, 0.0411], ["P", 0.6285, 0.868, 0.0541], ["P", 0.873, 0.6158, 0.0435], ["In", 0.982, 0.2647, 0.0029], ["In", 0.2472, 0.9787, 0.0035], ["In", 0.0113, 0.7459, 0.0114], ["In", 0.2546, 0.5201, 0.9995], ["In", 0.483, 0.251, 0.9914], ["In", 0.7655, 0.9526, 0.007], ["In", 0.5262, 0.759, 0.0023], ["In", 0.7511, 0.5077, 0.9937], ["Al", 0.613, 0.6945, 0.7208], ["O", 0.3811, 0.8691, 0.9779], ["O", 0.8716, 0.1771, 0.8631], ["O", 0.4185, 0.3938, 0.459], ["Al", 0.908, 0.8619, 0.9297], ["O", 0.8727, 0.1208, 0.7807], ["O", 0.1268, 0.3753, 0.4726], ["O", 0.9466, 0.7442, 0.5259], ["O", 0.932, 0.6284, 0.8675], ["O", 0.8906, 0.8472, 0.9804], ["O", 0.2878, 0.8178, 0.9086], ["O", 0.056, 0.06, 0.4789], ["Si", 0.097, 0.5063, 0.5732], ["O", 0.2773, 0.8428, 0.6381], ["O", 0.7298, 0.8978, 0.6607], ["O", 0.6177, 0.6787, 0.5309], ["O", 0.2908, 0.7266, 0.4882], ["Si", 0.3569, 0.0689, 0.5081], ["Al", 0.5149, 0.3788, 0.4999], ["O", 0.4397, 0.3545, 0.5405], ["O", 0.6117, 0.9028, 0.5456], ["Al", 0.1579, 0.7711, 0.9339], ["Al", 0.5771, 0.1351, 0.6437], ["Al", 0.3173, 0.5367, 0.6209], ["O", 0.4875, 0.1197, 0.8573], ["O", 0.4871, 0.5141, 0.909], ["O", 0.608, 0.2853, 0.6459], ["Si", 0.2276, 0.9573, 0.6555], ["Al", 0.3808, 0.7874, 0.6078], ["O", 0.0844, 0.6441, 0.5752], ["Al", 0.2586, 0.3573, 0.8372], ["O", 0.2624, 0.2168, 0.8573], ["Si", 0.5097, 0.467, 0.7357], ["Al", 0.5234, 0.7759, 0.8212], ["Si", 0.2813, 0.8271, 0.5211], ["O", 0.4228, 0.2778, 0.9222], ["Al", 0.2622, 0.8565, 0.8535], ["O", 0.561, 0.1098, 0.9686], ["O", 0.7018, 0.7219, 0.605], ["Si", 0.6967, 0.4355, 0.7968], ["O", 0.366, 0.0804, 0.5551], ["O", 0.186, 0.4518, 0.8652], ["Si", 0.9177, 0.9747, 0.5868], ["O", 0.2018, 0.3365, 0.7899], ["Al", 0.8266, 0.0667, 0.8911], ["Si", 0.5958, 0.0094, 0.9403], ["Si", 0.6188, 0.1349, 0.4947], ["Si", 0.5388, 0.4086, 0.6432], ["O", 0.9953, 0.3097, 0.7539], ["O", 0.013, 0.3235, 0.8301], ["O", 0.1775, 0.3728, 0.7137], ["O", 0.2173, 0.5374, 0.6546], ["O", 0.3629, 0.8156, 0.5573], ["Al", 0.4147, 0.2347, 0.8728], ["O", 0.5515, 0.8247, 0.7017], ["O", 0.9546, 0.0559, 0.6227], ["O", 0.1427, 0.9397, 0.9534], ["O", 0.5238, 0.8285, 0.6141], ["Si", 0.3873, 0.0833, 0.7103], ["O", 0.1511, 0.6941, 0.9782], ["Al", 0.7167, 0.5966, 0.6318], ["O", 0.8003, 0.6332, 0.4825], ["Si", 0.0679, 0.0531, 0.9406], ["O", 0.8011, 0.8047, 0.9008], ["O", 0.0573, 0.5064, 0.7898], ["Al", 0.0343, 0.6258, 0.7632], ["Si", 0.9068, 0.4472, 0.9284], ["O", 0.6073, 0.4931, 0.4876], ["O", 0.6914, 0.1018, 0.5317], ["O", 0.0442, 0.4551, 0.9276], ["O", 0.2895, 0.9988, 0.6953], ["O", 0.4004, 0.6444, 0.6097], ["O", 0.933, 0.0156, 0.9269], ["O", 0.4648, 0.0112, 0.7414], ["O", 0.9417, 0.0326, 0.5443], ["O", 0.6954, 0.0458, 0.9107], ["O", 0.2536, 0.2497, 0.5865], ["O", 0.6554, 0.6614, 0.6733], ["O", 0.0993, 0.6219, 0.7204], ["Si", 0.9252, 0.4353, 0.6385], ["Si", 0.4046, 0.8448, 0.9318], ["O", 0.4044, 0.8611, 0.8394], ["O", 0.7827, 0.9655, 0.5865], ["Al", 0.6048, 0.7745, 0.5706], ["O", 0.2571, 0.9998, 0.8635], ["O", 0.0021, 0.4279, 0.6797], ["O", 0.8762, 0.3749, 0.9691], ["O", 0.6088, 0.6105, 0.9716], ["O", 0.751, 0.7377, 0.826], ["Si", 0.0635, 0.3727, 0.7901], ["O", 0.2358, 0.4775, 0.577], ["O", 0.4639, 0.1166, 0.6732], ["Si", 0.6594, 0.621, 0.4923], ["O", 0.7942, 0.2847, 0.7164], ["O", 0.5203, 0.6002, 0.7419], ["Si", 0.0208, 0.3563, 0.5023], ["Al", 0.7526, 0.2633, 0.669], ["O", 0.2919, 0.1692, 0.4868], ["Al", 0.1327, 0.509, 0.6918], ["O", 0.7792, 0.5432, 0.7922], ["Si", 0.7567, 0.9966, 0.6902], ["O", 0.0364, 0.462, 0.5324], ["O", 0.6106, 0.6709, 0.4495], ["O", 0.6638, 0.6269, 0.8945], ["O", 0.6061, 0.8866, 0.8514], ["Al", 0.3945, 0.4176, 0.9343], ["O", 0.9096, 0.3738, 0.4704], ["O", 0.8492, 0.9715, 0.8506], ["O", 0.0948, 0.9534, 0.6687], ["O", 0.4801, 0.9535, 0.9143], ["O", 0.6182, 0.409, 0.7593], ["Si", 0.1741, 0.1055, 0.8612], ["O", 0.9872, 0.8542, 0.5891], ["O", 0.0748, 0.0854, 0.8305], ["O", 0.1483, 0.7796, 0.8382], ["Al", 0.7506, 0.8588, 0.8536], ["Si", 0.9184, 0.71, 0.4822], ["O", 0.4833, 0.7321, 0.9311], ["O", 0.7118, 0.116, 0.6685], ["O", 0.6232, 0.4884, 0.6204], ["O", 0.6842, 0.982, 0.731], ["Si", 0.2523, 0.1168, 0.5803], ["O", 0.3107, 0.944, 0.4956], ["O", 0.0712, 0.1304, 0.9791], ["O", 0.5141, 0.4358, 0.6891], ["O", 0.3331, 0.1898, 0.7332], ["O", 0.3945, 0.418, 0.7543], ["Al", 0.3405, 0.3592, 0.576], ["O", 0.9329, 0.7082, 0.783], ["Al", 0.4878, 0.9764, 0.8582], ["O", 0.4119, 0.4077, 0.6208], ["O", 0.4923, 0.0737, 0.4899], ["Al", 0.8764, 0.3187, 0.8478], ["O", 0.0279, 0.6475, 0.4603], ["O", 0.8818, 0.8228, 0.4553], ["O", 0.1518, 0.0801, 0.5504], ["O", 0.0303, 0.8076, 0.9092], ["O", 0.4875, 0.6401, 0.8363], ["O", 0.851, 0.3959, 0.8899], ["O", 0.2586, 0.4827, 0.9371], ["Si", 0.799, 0.6793, 0.7858], ["Si", 0.6652, 0.0095, 0.5675], ["Al", 0.2891, 0.3239, 0.7432], ["O", 0.8502, 0.322, 0.6373], ["Si", 0.0424, 0.1014, 0.5236], ["O", 0.241, 0.054, 0.6214], ["O", 0.554, 0.8348, 0.776], ["O", 0.8431, 0.5685, 0.9389], ["Si", 0.5663, 0.6204, 0.9256], ["Al", 0.0467, 0.3013, 0.7037], ["O", 0.6389, 0.9003, 0.9654], ["Si", 0.0455, 0.7674, 0.5584], ["Al", 0.5026, 0.5022, 0.8513], ["O", 0.0403, 0.1717, 0.683], ["Si", 0.5627, 0.9163, 0.738], ["O", 0.8914, 0.0136, 0.6966], ["O", 0.404, 0.3782, 0.8498], ["Si", 0.9974, 0.0491, 0.6683], ["O", 0.4054, 0.4117, 0.9855], ["O", 0.6193, 0.2724, 0.4891], ["O", 0.8532, 0.5484, 0.6374], ["O", 0.6259, 0.4373, 0.837], ["Si", 0.1553, 0.5067, 0.9059], ["O", 0.0105, 0.2367, 0.5236], ["O", 0.1479, 0.8292, 0.5351], ["O", 0.7923, 0.3314, 0.8028], ["O", 0.7356, 0.7171, 0.7473], ["Al", 0.8499, 0.2491, 0.7602], ["Al", 0.0504, 0.7106, 0.867], ["O", 0.6734, 0.1001, 0.4518], ["Al", 0.6296, 0.7967, 0.6497], ["O", 0.1183, 0.1242, 0.9049], ["Al", 0.8086, 0.651, 0.8927], ["Al", 0.9293, 0.0813, 0.8234], ["O", 0.0255, 0.4397, 0.6057], ["O", 0.5897, 0.0773, 0.5984], ["O", 0.1492, 0.6422, 0.9012]]}, "definitions": "The barrier for holes is the channel's valence edge less the insulator's, and that for electrons is the insulator's conduction edge less the channel's. By our own rule, the glass's valence edge passes over one filled level for every 20 anions, which in oxides usually puts it 0.2 to 0.7 eV under the highest, and with nitrogen can put it further. Its conduction edge passes over up to as many empty levels that are spread over fewer than ten atoms.", "run_times": ["r²SCAN and HSE06 on the channel's crystal in our DFT code (8 atoms): 28 s on 16 vCPUs (AMD EPYC).", "melt, quench and vibrations of the glass with PET-MAD, 6 runs (121 atoms): 1,973 to 2,787 s each on 4 vCPUs (AMD EPYC).", "r²SCAN relaxation of the glass in our DFT code, 6 runs (121 atoms): 88 to 274 s each on 16 vCPUs (AMD EPYC).", "levels of the glass in our DFT code, once with HSE06 and twice with dielectric-dependent PBE0, 6 runs (121 atoms): 221 to 248 s each on 16 vCPUs (AMD EPYC).", "melt and quench of the insulator on the channel with PET-MAD, 10 runs (265 atoms): 907 to 1,501 s each on 16 vCPUs (AMD EPYC, Intel Xeon).", "r²SCAN relaxation of the stack in our DFT code, 10 runs (265 atoms): 253 to 641 s each on 16 vCPUs (Intel Xeon)."]}